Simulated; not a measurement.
{"property": "how strain changes a point defect's energies", "host": "fcc Ag", "formula": "Ag", "defect": "Co on a site of Ag", "symbol": "Co_Ag", "method": "Plane-wave PAW DFT, in a supercell of 108 sites with 6×6×6 k-points, Methfessel–Paxton smearing of 0.2 eV and the defect's own symmetry, at 0 K and without vibrations, dispersion or spin–orbit coupling. It started on that site and was rattled and relaxed, and no other site was searched. PBEsol relaxed the atoms to 0.005 eV/Å without strain, and to 0.01 at each strain of the series. r²SCAN and RPBE each moved the atoms again, without strain. Each method has its own lattice and elastic constants, and its cutoff's middle is 390 eV in PBEsol, 570 eV in r²SCAN and 390 eV in RPBE. Each relaxed cell was searched for lower electronic states of that symmetry. A strained one starts from the unstrained structure and magnetic order, so another form may come lower under strain. Dipoles come from the stress less the perfect supercell's, averaged over the defect's own symmetry.", "known_error": "On about 4×4×4 k-points the main method (PBEsol, or RPBE in Fe, Co and Ni) missed 63 measured volumes of solutes and vacancies in elemental metals by just over 25% of their mean size on average, with every clear sign right, which narrowly fails a mark that was set beforehand. It was worst in iron and for both vacancies that were checked, whose contractions came out about twice the measured ones. No compound was checked. The series' departures from straight lines depend on the k-mesh, and are unsure.", "definitions": "Strain and stress are positive in tension. The conventional cell's a lies along x and its b in the plane of x and y, and tensors are listed as xx, yy, zz, yz, xz and xy. The elastic dipole is minus the formation energy's slope in the strain, with the atoms' chemical potentials fixed. The relaxation volume is that energy's slope in the pressure, where 1 Å³ is 6.24 meV/GPa. It's the crystal's change of volume at a fixed number of sites. An atom's listed neighbours are only its nearest, and may leave out bonds that are over about a tenth longer. Under biaxial strain the crystal is a film on the named plane with a free face, and under uniaxial stress a bar along the named direction with free sides, both by linear elasticity.", "notes": ["In this host even 6×6×6 k-points leave a solute's relaxation volume somewhat uncertain. "], "host_crystal": {"space_group": "Fm-3m", "a_b_c_Å": {"PBEsol": [4.054, 4.054, 4.054], "r²SCAN": [4.105, 4.105, 4.105], "RPBE": [4.211, 4.211, 4.211]}, "volume_per_atom_Å3": {"PBEsol": 16.65, "r²SCAN": 17.29, "RPBE": 18.67}, "bulk_modulus_GPa": {"PBEsol": 119, "r²SCAN": 103, "RPBE": 74}, "elastic_constants_in_PBEsol_GPa": {"C11": 144, "C12": 106, "C44": 53}}, "structure_in_PBEsol": {"point_group_within_0.04_Å": "m-3m", "in_words": "One Co has 12 Ag at 2.82 Å, and lies on a site of Ag, which in the perfect crystal has 12 neighbours at a mean 2.87 Å. The largest moments, in μB, are 1.66 on Co.", "nearest_atoms_Å": ["Co 0.00 0.00 0.00", "Ag 0.00 -1.99 1.99", "Ag -1.99 1.99 0.00", "Ag -1.99 0.00 1.99", "Ag 0.00 1.99 1.99", "Ag 1.99 -1.99 0.00", "Ag -1.99 0.00 -1.99", "Ag 0.00 1.99 -1.99", "Ag 1.99 1.99 0.00", "Ag 1.99 0.00 -1.99", "Ag -1.99 -1.99 0.00", "Ag 1.99 0.00 1.99", "Ag 0.00 -1.99 -1.99"]}, "change_in_the_cell's_moment_μB": {"PBEsol": 1.4, "r²SCAN": 2.0, "RPBE": 1.9}, "guest's_moment_μB": {"PBEsol": 1.7, "r²SCAN": 2.0, "RPBE": 1.9}, "Bader_charges_and_volumes_in_PBEsol": "Co +0.25 e and 13.3 Å³", "elastic_dipole_eV": {"PBEsol": [-4.0, -4.0, -4.0, 0.0, 0.0, 0.0], "r²SCAN": [-2.9, -2.9, -2.9, 0.0, 0.0, 0.0], "RPBE": [-2.7, -2.7, -2.7, 0.0, 0.0, 0.0]}, "relaxation_volume_Å3": {"PBEsol": -5.4, "r²SCAN": -4.4, "RPBE": -5.9}, "slopes_of_the_formation_energy": {"meV_per_%_of_biaxial_strain": {"(1 1 1)": {"PBEsol": 45, "r²SCAN": 31, "RPBE": 32}}, "meV_per_%_of_strain_under_uniaxial_stress": {"[1 0 0]": {"PBEsol": 6, "r²SCAN": 4, "RPBE": 4}}}, "agreement_of_the_methods": "Each of the defect's volumes and slopes has 3 methods. Of the 2 that aren't close to zero, they agree on every sign, and their range is a median 28% of the largest size.", "series_in_PBEsol": {"hydrostatic_pressure": {"volume_change_%": [-1.5, 0.0, 1.5], "pressure_GPa": [1.87, 0.0, -1.7], "defect": {"change_in_formation_energy_meV": [-63, 0, 59], "mean_distance_from_Co_to_its_12_nearest_Ag_Å": [2.802, 2.816, 2.83]}}, "biaxial_strain_on_(1 1 1)": {"strain_%": [-2.0, -1.0, 0.0, 1.0, 2.0], "stress_GPa": [-4.72, -2.18, 0.0, 1.84, 3.35], "volume_change_per_unit_strain": 1.12, "defect": {"change_in_formation_energy_meV": [-90, -44, 0, 48, 94], "mean_distance_from_Co_to_its_12_nearest_Ag_Å": [2.796, 2.806, 2.816, 2.826, 2.836]}}, "uniaxial_stress_along_[1 0 0]": {"strain_%": [-1.0, 0.0, 1.0], "stress_GPa": [-0.51, 0.0, 0.56], "volume_change_per_unit_strain": 0.15, "defect": {"change_in_formation_energy_meV": [-6, 0, 6], "mean_distance_from_Co_to_its_12_nearest_Ag_Å": [2.815, 2.816, 2.818]}}}, "run_times": ["PBEsol relaxation, in the DFT code (108 atoms): 85 s on 32 vCPUs (AMD EPYC).", "PBEsol relaxation and search for lower states of the perfect supercell, in the DFT code (108 atoms): 148 s on 16 vCPUs (AMD EPYC).", "PBEsol relaxation and search for lower states, in the DFT code (108 atoms): 483 s on 32 vCPUs (Intel Xeon).", "PBEsol relaxations and searches for lower states under strain of the perfect supercell, in the DFT code, 2 runs (108 atoms): 435 to 941 s each on 16 vCPUs (AMD EPYC).", "PBEsol relaxations and searches for lower states under strain, in the DFT code, 3 runs (108 atoms): 1,279 to 2,436 s each on 32 vCPUs (AMD EPYC, Intel Xeon).", "PBEsol relaxations and searches for lower states under strain of the perfect supercell, in the DFT code, in which at least one calculation stopped for want of memory (108 atoms): 2,046 s on 16 vCPUs (AMD EPYC).", "PBEsol relaxations and searches for lower states under strain of the perfect supercell, in the DFT code (108 atoms): 1,536 s on 32 vCPUs (Intel Xeon).", "r²SCAN relaxation and search for lower states of the perfect supercell, in the DFT code (108 atoms): 172 s on 16 vCPUs (AMD EPYC).", "r²SCAN relaxation and search for lower states, in the DFT code (108 atoms): 554 s on 32 vCPUs (Intel Xeon).", "RPBE relaxation and search for lower states of the perfect supercell, in the DFT code (108 atoms): 187 s on 16 vCPUs (AMD EPYC).", "RPBE relaxation and search for lower states, in the DFT code (108 atoms): 320 s on 32 vCPUs (Intel Xeon)."]}